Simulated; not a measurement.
{"title": "Cl₂ breaking its Cl–Cl bond, on bare GaN(10-10)", "sort": "an etchant's dissociation", "process": "chemical etching, by neutral molecules or atoms in a vacuum, with no ions, light or solvent", "equation": "the surface + Cl₂(g) → Cl (on 1 Ga and 1 N) + Cl (on 1 Ga)", "notation": "A star marks an atom that is bound to the rest of the solid, a dot a dangling bond, and (g) one molecule or atom in the gas.", "surface": "bare GaN(10-10).", "molecules": ["Cl₂, chlorine"], "series": [{"series": "A molecule breaks one of its bonds on a bare surface (the surface: bare GaN(10-10))", "what_changes": "the etchant", "here": "Cl₂"}, {"series": "A molecule breaks one of its bonds on a bare surface (the etchant: Cl₂)", "what_changes": "the surface and its site", "here": "bare GaN(10-10)"}], "method": {"slab": "The slab was cut from the bulk crystal, with 4 bilayers and a bare, relaxed back. The lowest 2 are held. For this record DFT relaxed all but the 48 held atoms of the slab's 96 (Ga₄₈N₄₈), in a periodic cell of 10.85 by 10.35 Å at 118° (0.99 nm²) that is 25 Å high.", "dft": "Plane-wave PAW DFT, with a cutoff of 510 eV (around which the plane waves fade out), the Γ point alone, Gaussian smearing of 0.01 eV and a dipole correction. Each gas is one molecule in a box, at the same cutoff. Structures were converged on r²SCAN+rVV10's own forces, to 0.03 eV/Å unless a doubt says otherwise, by our optimiser, in which a learned potential only chooses the next point. Each energy is then a single point with a search for lower electronic states, magnetic ones included. The values in HSE06-D3(BJ), rev-vdW-DF2, RPBE and ωB97M-V are such single points on r²SCAN+rVV10's structures, and not those methods' own minima or saddles. RPBE has no dispersion term, so can put a state that dispersion binds, as it does a large adsorbed molecule, far too high.", "search": "Paths were searched with the potential PET-MAD (PET-MAD-S 1.6, learned from r²SCAN without spin), with D3(BJ) added. From 3 choices of reacting atoms it relaxed 99 poses with the bonds half made, tried to climb from 5 of them to saddles, and drove the bonds from 10 other starts, and found 11 paths, repeats included. 3 of the lowest paths were then tried in DFT. The record gives one that runs downhill from the gas if there is one, and otherwise the lowest, preferring those without side reactions. A lower path, or another reaction altogether, may exist. Any barrier between the gas and the path's start wasn't searched for in DFT. Beside those counts, a second search from 23 new starts, with another learned potential, offered DFT two further paths. The lowest product was sought from poses of the whole gas, and then by 430 relaxations in another learned potential, with the fragments set down at random sites or as in like cases' products. DFT relaxed 3 of the forms that those searches gave. The times that are listed leave out those searches' runs on the potentials.", "zero_point_terms": "They are harmonic, from the vibrations of 10 atoms at and around the reacting bonds, with all the others held.", "warnings": "The optimiser's points go through the program's interface for dynamics, which can warn of a trajectory's energy whenever the search jumps to an unrelated structure. A real change of electronic state at a given structure shows against its single point, and is then listed as a doubt."}, "known_errors": ["This sort of step hasn't been checked against measurements. Where 17 saddles from the same search were set against experiments, mostly for small molecules on silicon and metals, r²SCAN+rVV10's energy from the gas was off by 0.38 eV on average (70% of their mean size), and too low in 16.", "In a random 44 steps with a whole barrier, a harder search from another seed moved that by a mean 0.04 eV (3%), and lowered no highest saddle by over 0.05 eV, but in two it found only a barrier 0.3 or 0.5 eV (5 or 48%) higher. Of eight with a partial or stray path, it lowered one by 1.05 eV (75% of those barriers' mean). Of 11 with no barrier, it gave a saddle in one. ", "Energies are electronic ones, extrapolated to no smearing, with no zero-point, thermal or entropy terms and no spin–orbit coupling. They hold for this slab and coverage, and the slab's size wasn't varied for this case."], "reacting_bonds": {"mechanism_searched": "One Cl–Cl bond parts. The halves were drawn towards open atoms of the surface, but are free to end anywhere, or to part further.", "site_and_mechanism": "with Cl drawn to Ga and Cl to N", "bonds_to_break": ["Cl97–Cl98"], "pairs_that_the_search_drew_together": ["Ga85–Cl97", "N92–Cl98"]}, "outcome": "No barrier was found along this path. DFT followed it downhill to the reacted state. It starts 0.26 eV below the reactants apart, with the gas's nearest atom 3.6 Å from one of the surface's. The gas can also stay whole, as the adsorbed complex, and the barrier from that is unknown. The lowest product found is 2 Cl (each on 1 Ga), which leaves two unpaired electrons on the surface's anions.", "values": [{"quantity": "barrier from the path's start to its end", "definition": "No saddle was found, in r²SCAN+rVV10. The other methods didn't test that.", "eV": {"r²SCAN+rVV10": 0.0}}, {"quantity": "adsorption energy", "definition": "The energy of the adsorbed complex less that of the reactants apart. It's negative where the gas binds, before it reacts. Only places near the reacting sites were searched.", "eV": {"r²SCAN+rVV10": -0.91, "HSE06-D3(BJ)": -0.76, "rev-vdW-DF2": -0.83, "RPBE": -0.4, "ωB97M-V": -0.34}, "agreement": "The slab's 4 methods with dispersion agree on the sign, and span 0.57 eV, or 63% of r²SCAN+rVV10's value. RPBE, without dispersion, has the same sign as r²SCAN+rVV10.", "zero_point_term_to_add_eV": {"r²SCAN+rVV10": 0.02}}, {"quantity": "reaction energy", "definition": "The energy of the path's end less that of the reactants apart. It's negative where the step releases energy. The product is the minimum in which this path ends, and may not be the lowest.", "eV": {"r²SCAN+rVV10": -2.52, "HSE06-D3(BJ)": -2.52, "rev-vdW-DF2": -2.16, "RPBE": -1.48, "ωB97M-V": -2.47}, "agreement": "The slab's 4 methods with dispersion agree on the sign, and span 0.36 eV, or 14% of r²SCAN+rVV10's value. RPBE, without dispersion, has the same sign as r²SCAN+rVV10.", "zero_point_term_to_add_eV": {"r²SCAN+rVV10": 0.03}}, {"quantity": "reaction energy to the lowest product found", "definition": "The energy of the same bond's splitting, to the lowest product of a separate search over sites and conformers, which a learned potential proposed and DFT relaxed. No path to that product was calculated. This case's series take this value. In it Cl97 is bonded to Ga85; Cl98 is bonded to Ga86.", "eV": {"r²SCAN+rVV10": -3.51, "HSE06-D3(BJ)": -3.33, "rev-vdW-DF2": -2.73, "RPBE": -2.32}, "agreement": "The slab's 3 methods with dispersion agree on the sign, and span 0.78 eV, or 22% of r²SCAN+rVV10's value. RPBE, without dispersion, has the same sign as r²SCAN+rVV10."}], "notes": ["DFT's first path had no barrier, and ended on the surface, before anything left, at -2.52 eV from the reactants apart in r²SCAN+rVV10. It then tried the proposed paths whose products the potential put lower. That gave a path whose saddles and end reach -0.50 eV, and whose end, which may be no minimum or may have reacted further, lies at -3.25 eV. It was less sound or not clearly better, so this record gives the first. The first's end lies at -2.52 eV."], "states": {"about": "All of these are r²SCAN+rVV10's, unless a key names another method. An atom's number is its place in the cell, and a bonded neighbour is any atom within about 1.3 times the sum of the covalent radii, which at a saddle can be a mere contact. Energies count from the surface before the step, with any arriving gas far away. A slab's gap and edges are those of the whole thin slab at its k-points, surface states and underside included, so they aren't the material's own. Where a molecule has no bound empty level, its LUMO is a state of its box. The dipole is the whole cell's, and is positive where its positive end is on top.", "in_order": [{"state": "the surface before the step", "is": "a minimum", "bonded_neighbours_Å": {"Ga85": "N91 1.81, N81 1.89, N79 1.90", "N92": "Ga86 1.81, Ga73 1.88, Ga75 1.88"}, "bader_charges_e": {"Ga85": 1.56, "N92": -1.59}, "gap_eV": {"r²SCAN+rVV10": 1.96, "HSE06-D3(BJ)": 2.84}, "band_edges_from_the_vacuum_eV": {"r²SCAN+rVV10": {"highest_filled": -5.85, "lowest_empty": -3.89}, "HSE06-D3(BJ)": {"highest_filled": -6.27, "lowest_empty": -3.43}}, "dipole_e_Å": 0.0}, {"state": "the arriving gas", "is": "a molecule of Cl₂", "lengths_Å": {"Cl97–Cl98": 1.99}, "bonded_neighbours_Å": {"Cl97": "Cl98 1.99", "Cl98": "Cl97 1.99"}, "bader_charges_e": {"Cl97": 0.0, "Cl98": 0.0}, "homo_lumo_gap_eV": {"r²SCAN+rVV10": 3.47, "HSE06-D3(BJ)": 4.75}}, {"state": "the adsorbed complex", "is": "a minimum off the path, the lowest that was found with the gas whole, which may lie at another site", "energy_eV": -0.91, "lengths_Å": {"Cl97–Cl98": 2.21, "Cl97–Ga85": 2.35, "Cl97–N91": 2.31}, "bonded_neighbours_Å": {"Ga85": "N91 1.87, N79 1.89, N81 1.89, Cl97 2.35", "N91": "Ga85 1.87, Ga74 1.89, Ga76 1.89", "Cl97": "Cl98 2.21, Ga85 2.35", "Cl98": "Cl97 2.21"}, "bader_charges_e": {"Ga85": 1.66, "N91": -1.45, "Cl97": -0.09, "Cl98": -0.24, "sum over the atoms from the gas": -0.33}, "gap_eV": {"r²SCAN+rVV10": 1.99, "HSE06-D3(BJ)": 2.86}, "dipole_e_Å": -0.48}, {"state": "the path's start", "is": "no minimum, but the point from which DFT's free relaxation began, as the potential's search placed it", "energy_eV": -0.26, "lengths_Å": {"Cl97–Cl98": 2.01, "Ga85–Cl97": 5.23, "N92–Cl98": 3.63}}, {"state": "the path's end", "is": "a minimum", "energy_eV": -2.52, "lengths_Å": {"Cl97–Cl98": 3.21, "Ga85–Cl97": 2.19, "N92–Cl98": 1.81}, "bonded_neighbours_Å": {"Ga85": "N91 1.86, N81 1.99, N79 1.99, Cl97 2.19", "N92": "Cl98 1.81, Ga86 1.94, Ga73 1.97, Ga75 1.97", "Cl97": "Ga85 2.19", "Cl98": "N92 1.81, Ga86 2.40"}, "bader_charges_e": {"Ga85": 1.67, "N92": -1.13, "Cl97": -0.65, "Cl98": -0.06, "sum over the atoms from the gas": -0.71}, "gap_eV": {"r²SCAN+rVV10": 1.65, "HSE06-D3(BJ)": 2.55}, "dipole_e_Å": -0.28, "other_bonds_since_the_reactants": "Ga86–Cl98 formed"}]}, "structures": {"about": "Positions in Å of the reacting groups and the atoms that hold them, with the vacuum along +z. The minima and saddles are r²SCAN+rVV10's. The slab is periodic in its plane, so two bonded atoms may be printed a cell apart.", "the path's start": "Ga73 -2.47 4.54 14.34; Ga75 0.33 6.06 14.34; N79 -3.39 6.25 14.25; N81 -0.60 7.76 14.25; Ga85 -2.39 7.72 14.90; Ga86 0.08 3.18 14.89; N91 -3.24 9.30 15.13; N92 -0.78 4.76 15.16; Cl97 -2.11 7.15 20.09; Cl98 -1.61 6.25 18.36", "the path's end": "Ga73 -2.56 4.55 14.29; Ga75 0.37 6.14 14.29; N79 -3.38 6.28 14.25; N81 -0.63 7.77 14.25; Ga85 -2.38 7.70 15.20; Ga86 0.20 2.95 14.84; N91 -3.26 9.34 15.07; N92 -0.72 4.65 15.00; Cl97 -2.00 7.02 17.24; Cl98 -0.49 4.23 16.75"}, "run_times": ["search for the step's paths with the learned potential PET-MAD and D3(BJ) (98 atoms): 507 s on 16 vCPUs (AMD EPYC).", "starts for a second search with the learned potential PET-MAD and D3(BJ) (98 atoms): 302 s on 8 vCPUs (AMD EPYC).", "searches for saddles and their ends with a learned potential, and not DFT (98 atoms): 35 s on one shared H100.", "single points on a second search's paths with the learned potential PET-MAD and D3(BJ) (98 atoms): 53 s on 4 vCPUs (AMD EPYC).", "r²SCAN+rVV10 relaxation, with the learned potential PET-MAD choosing the steps, 8 runs (96 to 98 atoms): 20 to 120 s each on 16 vCPUs (AMD EPYC, AMD EPYC 9755, Intel Xeon, Intel Xeon 6975P-C).", "r²SCAN+rVV10 single point, with a search for lower electronic states, 13 runs (96 to 98 atoms): 35 to 214 s each on 16 vCPUs (AMD EPYC, AMD EPYC 9755, Intel Xeon).", "r²SCAN+rVV10 relaxation of a molecule in the DFT code, with the learned potential PET-MAD choosing the steps (2 atoms): 10 s on 8 vCPUs (AMD EPYC).", "r²SCAN+rVV10 single point of a molecule in the DFT code, with a search for lower electronic states (2 atoms): 13 s on 8 vCPUs (AMD EPYC).", "r²SCAN+rVV10 search for saddles and their ends in the DFT code, with the learned potential PET-MAD choosing the steps, 2 runs (98 atoms): 483 to 912 s each on 16 vCPUs (AMD EPYC).", "rev-vdW-DF2 single point, with a search for lower electronic states, 2 runs (96 to 98 atoms): 19 to 120 s each on 16 vCPUs (AMD EPYC, AMD EPYC 9755).", "RPBE single point, with a search for lower electronic states, 2 runs (96 to 98 atoms): 17 to 74 s each on 16 vCPUs (AMD EPYC, AMD EPYC 9755).", "HSE06-D3(BJ) single point, with a search for lower electronic states (98 atoms): 13 s on one H100.", "rev-vdW-DF2 single point of a molecule in the DFT code, with a search for lower electronic states (2 atoms): 9 s on 8 vCPUs (AMD EPYC).", "RPBE single point of a molecule in the DFT code, with a search for lower electronic states (2 atoms): 5 s on 8 vCPUs (AMD EPYC).", "HSE06-D3(BJ) single point of a molecule in the DFT code, with a search for lower electronic states (2 atoms): 9 s on 8 vCPUs (AMD EPYC).", "ωB97M-V single point of a molecule in the DFT code, with a search for lower electronic states (2 atoms): 19 s on 8 vCPUs (AMD EPYC).", "HSE06-D3(BJ) single point, with a search for lower electronic states (96 atoms): 10 s on one H200.", "ωB97M-V single point, with a search for lower electronic states (96 atoms): 18 s on one H100.", "rev-vdW-DF2 single points on 2 structures in the DFT code, with a search for lower electronic states (98 atoms): 50 s on 16 vCPUs (AMD EPYC).", "RPBE single points on 2 structures in the DFT code, with a search for lower electronic states (98 atoms): 49 s on 16 vCPUs (AMD EPYC).", "HSE06-D3(BJ) single points on 2 structures in the DFT code, with a search for lower electronic states (98 atoms): 21 s on one H200.", "ωB97M-V single points on 2 structures in the DFT code, with a search for lower electronic states (98 atoms): 48 s on one H100.", "r²SCAN+rVV10 force constants by finite differences in the DFT code, 6 runs (96 to 98 atoms): 193 to 401 s each on 16 vCPUs (AMD EPYC).", "r²SCAN+rVV10 force constants by finite differences in the DFT code (2 atoms): 23 s on 8 vCPUs (AMD EPYC).", "rev-vdW-DF2 single points on 3 structures in the DFT code, with a search for lower electronic states (98 atoms): 103 s on 16 vCPUs (AMD EPYC).", "RPBE single points on 3 structures in the DFT code, with a search for lower electronic states (98 atoms): 68 s on 16 vCPUs (AMD EPYC).", "HSE06-D3(BJ) single points on 3 structures in the DFT code, with a search for lower electronic states (98 atoms): 39 s on one H200.", "ωB97M-V single points on 3 structures in the DFT code, with a search for lower electronic states (98 atoms): 84 s on one H200."]}